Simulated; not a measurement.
{"formula": "Ca5Si2Bi", "space_group": "I4/mcm", "property": "relaxed structure and formation energy", "method": {"name": "r²SCAN", "program": "our DFT code", "known_error": "On alloys and other crystals with few anions or none in our tests, it missed measured formation enthalpies by 0.05 eV per atom and volumes by 1.5% on average. Its competing phases and elements may have used any of our builds. Put on one zero, their energies agreed within 0.13 meV per atom in nine of ten, but about one magnetic run in fifty ended in another state."}, "notes": ["A learned potential took the relaxation's first steps, and DFT finished it. No distortion of lower symmetry was looked for, except any that an order of spins or orbitals brings, so the crystal may be unstable against one.", "The values with spin–orbit coupling rest on a further run, with no atom moved and the spins started along c. All the others leave it out. In our tests on six compounds, our DFT code and VASP differed by 0.01 eV per atom on average in the coupling's effect on the formation energy.", "Without spin–orbit coupling, which lowers free atoms of Tl, Pb, Bi and Po, the cohesive energy is too high.", "A label such as Ca1 counts that element's sites, in the structure's order.", "The formation energy is relative to fcc Ca, diamond Si and rhombohedral Bi.", "Our list of phases has no other structure of this formula, so none was compared.", "Its gap is called direct or indirect in the zone of the magnetic cell, which is twice as large as the crystal's primitive cell and folds its bands.", "Without spin–orbit coupling, the gap in r²SCAN of a compound of Pb, Bi or Po can be far wider than the real one, as it is in PbTe and Bi₂Te₃.", "r²SCAN can choose the wrong magnetic order, or give one to a crystal that really has none."], "caution": "Some of these results are doubtful; see the notes after them.", "structure": {"cell": {"a": 7.811, "c": 14.899}, "sites": [["Ca", "4c", 0, 0, 0], ["Ca", "16l", 0.1698, 0.6698, 0.1381], ["Si", "8h", 0.3859, 0.8859, 0], ["Bi", "4a", 0, 0, 0.25]], "relaxed_in": "r²SCAN", "before_relaxation": {"source": "a calculated one from the Alexandria database", "space_group": "I4/mcm", "cell": {"a": 7.824, "c": 15}, "sites": [["Ca", "4c", 0, 0, 0], ["Ca", "16l", 0.1708, 0.6708, 0.1371], ["Si", "8h", 0.3856, 0.8856, 0], ["Bi", "4a", 0, 0, 0.25]]}}, "values": {"formation_energy_eV_per_atom": -0.759, "energy_above_hull_meV_per_atom": 0, "cohesive_energy_eV_per_atom": 3.51, "band_gap_eV": 0.19, "gap_is_direct": false, "least_direct_gap_eV": 0.3, "density_g_per_cm3": 3.4, "volume_Å3_per_atom": 28.41, "magnetic_order": "antiferromagnetic", "kind_of_order_is_decided_in_this_method": true, "net_moment_μB_per_formula_unit": 0.0, "formation_energy_with_spin_orbit_eV_per_atom": -0.749, "band_gap_with_spin_orbit_eV": 0.19, "dimensions_of_bonding": 3, "is_polar": false, "nearest_neighbours_Å": {"Si–Si": 2.52, "Ca–Si": 3.06, "Ca–Bi": 3.35}, "neighbours": {"Ca1": "4 Si at 3.14 Å, 8 Ca at 3.56 Å and 2 Bi at 3.72 Å", "Ca2": "3 Si (2 at 3.06 and 1 at 3.15 Å), 2 Bi at 3.35 Å and 4 Ca (2 at 3.56, 1 at 3.75 and 1 at 3.78 Å)", "Si": "1 Si at 2.52 Å and 8 Ca (4 at 3.06, 2 at 3.14 and 2 at 3.15 Å)", "Bi": "10 Ca (8 at 3.35 and 2 at 3.72 Å)"}, "lowest_mixture_of_other_formulas": [{"formula": "Ca5Si3", "space_group": "I4/mcm", "share_of_atoms": 0.667, "formation_energy_eV_per_atom": -0.564, "structure_is_from": "the Materials Project"}, {"formula": "Ca5Bi3", "space_group": "Pnma", "share_of_atoms": 0.333, "formation_energy_eV_per_atom": -1.042, "structure_is_from": "the Materials Project"}], "energy_above_that_mixture_meV_per_atom": -36}, "notes_on_the_results": {"notes": ["The hull is built from a list of measured and predicted phases of these elements, in the same method. Most of those were relaxed by a learned potential and then loosely by DFT, which in a few left the potential's cell as it was. Unlike the crystal, the competing phases and elements weren't searched for opposed orders of spins that no one atom holds, which could lower some of them.", "The relaxed crystal is itself among the listed phases, one from Alexandria.", "Each spin is spread over several atoms or lies between them. The spin density's absolute value adds up to 0.85 μB per formula unit, and the moments within atomic spheres, without their signs, to 0.18. The state that counts as parallel spins has a net moment of 0.94 μB per formula unit.", "Spin–orbit coupling changes the gap by at most a third, and on average narrows the direct gaps by under a third of the least one, so the bands are taken not to be inverted by it. Its band edges weren't searched for again with spin–orbit coupling, so its gap with that may be too wide."]}, "run_times": {"relaxation_and_ground_state": ["The learned potential PET-MAD, first guess at the structure, which DFT may not use (16 atoms): 13 s on 4 vCPUs (Intel Xeon).", "Our DFT code, r²SCAN single point, 7 runs (16 atoms): from 12 s (75 k-points, light settings) to 51 s (75 k-points, spin-polarised, light settings) on 4 vCPUs (AMD EPYC), summing to 2.8 min.", "Our DFT code, r²SCAN single point, 4 runs (16 atoms, spin-polarised): from 16 s (200 k-points) to 18 s (75 k-points, light settings) on 16 vCPUs (AMD EPYC), summing to 68 s.", "Our DFT code, r²SCAN relaxation, 2 runs (16 atoms, 5×5×5 k-mesh, 5 steps): 11 s and 19 s (spin-polarised) on 16 vCPUs (AMD EPYC).", "Our DFT code, r²SCAN single point, 15 runs (spin-polarised): from 22 s (16 atoms, 4×4×4 k-mesh, light settings) to 4.7 min (16 atoms, 32 k-points, light settings) on 4 vCPUs (Intel Xeon), summing to 21 min.", "Our DFT code, r²SCAN single point, 3 runs (32 atoms, 128 k-points, spin-polarised): 84 s to 2.6 min each on 16 vCPUs (Intel Xeon), summing to 5.4 min.", "Our DFT code, r²SCAN single point with band energies, 5 runs (32 atoms, spin-polarised): from 74 s (25 k-points, bands at 13 k-points) to 7.7 min (128 k-points, bands at 99 k-points) on 16 vCPUs (Intel Xeon), summing to 27 min.", "Our DFT code, r²SCAN+SOC single point with band energies (32 atoms, 25 k-points, bands at 13 k-points): 25 min on 16 vCPUs (Intel Xeon).", "Together these used 17 vCPU-hours."]}}